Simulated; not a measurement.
{"formula": "Nb3Fe8Cu", "space_group": "R3m", "property": "magnetic moments under pressure", "method": {"name": "r²SCAN, from cells of slightly less and more volume with the shape and atoms relaxed, at 0 K", "program": "dft", "known_error": "In our tests of r²SCAN on three strongly magnetic metals, the net moment's fall with pressure was within 12% of the measured one in two of them, but three times too small in YFe₂, and in 29 crystals whose d ln m/d ln V was 1 or more, another meta-GGA found no magnetic order in half, and typically differed by a factor of two in the rest."}, "notes": ["The remaining notes are on the crystal's structure and ground state.", "r²SCAN puts the magnetic metals Cr, Fe and Co too low in energy beside many of their compounds, so one that has been made can seem unstable, most of all where that element is among its competing phases.", "r²SCAN can give a metal moments that are too large, or that the real one lacks, and can choose the wrong order."], "values": {"log_moment_slope_with_log_volume": 1.52, "hydrostatic_bulk_modulus_GPa": 159}, "structure": {"cell": {"a": 4.811, "c": 23.656}, "sites": [["Nb", "3a", 0, 0, 0], ["Nb", "3a", 0, 0, 0.1271], ["Nb", "3a", 0, 0, 0.5073], ["Fe", "3a", 0, 0, 0.3149], ["Fe", "3a", 0, 0, 0.8146], ["Fe", "9b", 0.1663, 0.8337, 0.3976], ["Fe", "9b", 0.1673, 0.8327, 0.8988], ["Cu", "3a", 0, 0, 0.6281]], "relaxed_in": "r²SCAN", "starting_structure": "a calculated one from the Alexandria database"}, "ground_state": {"method": "r²SCAN", "program": "dft", "energy_above_hull_meV_per_atom": 54, "magnetic_order": "ferrimagnetic"}, "notes_on_the_results": {"notes": ["With 2% less and more volume (steps of 0.02 in ln V), and the shape and atoms relaxed, in the same magnetic order, the pressure changes by +3.24 and −3.13 GPa, which is a bulk modulus of 159 GPa. Each 1% of volume changes a by 0.34% and c by 0.33%.", "The integral of the spin density's size, which is 1.92 μB per atom, changes by −3.23% when squeezed and by +2.85% when stretched, so d ln m/d ln V is 1.52. The net moment changes by −0.444 and +0.305 μB per formula unit."]}, "run_times": {"this_property": ["r²SCAN relaxation in a fixed cell, 5 runs (12 atoms, 500 k-points, spin-polarised): from 45 s to 1.9 min (both of those: 3 steps) on 16 vCPUs (Intel Xeon), summing to 6.0 min."]}}